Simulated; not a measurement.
{"material": "amorphous B₄₉C₃₀H₂₁ at 2.395 g/cm³", "family": "covalent amorphous films", "design": {"base": "B", "second": "C", "second_percent": 30, "third": "H", "third_percent": 21, "fourth": null, "fourth_percent": 0, "packing": 97}, "nominal_atomic_percent": {"B": 49.0, "C": 30.0, "H": 21.0}, "method": "One cell of this glass, which learned potentials quenched from the melt and DFT then relaxed. One cell's values scatter about the glass's. Springs hindered gas molecules from forming while it was hot, and where there is Si they also hinder any O from bonding to C or H. The density is an input. So fast a quench leaves far more dangling bonds than a real film has, and the composition may really crystallise or unmix. VASP then calculated the cells in r²SCAN+rVV10 at one k-point, without spin. A cell counts as relaxed if no force is over 0.15 eV/Å. A learned potential proposes how the ions follow a strain or a field, and directions in which it slides are pinned. That can leave one cell's modulus a fifth too high. The moduli are Voigt's averages, an upper bound. Neighbours are counted within 0.4 Å of the sum of their covalent radii but not across four-membered rings, and their means are over the atoms other than hydrogen. The mean bond length averages each kind of bond's median, and leaves out bonds to hydrogen. The formation energy is from the elements' crystals and molecules, whose runs had their own cutoff and k-meshes, with no correction. The electrons' responses are plain r²SCAN's. The spectrum is of independent electrons on a finer mesh, with the empty bands raised by HSE06's shift. The index is at 633 nm, from ε∞ in a finite field, with that spectrum's dispersion. A defect's absorption can pull a cell's index below √ε∞.", "check_against_measurements": {"summary": "Against measurements on deposited films, at their measured densities, this method's mean error, and its root-mean-square error in a change, were: Young's modulus 15% high and 31% (9 cases, and 4 with no value); index 31% high and 76% (10 cases, and 7 with no value); dielectric constant κ 4% low and 23% (13 cases, and 1 with no value). Over amorphous materials of all sorts, they were 1% high and 2% for 50 bond lengths, and 1% high and 13% for 53 coordination numbers. The index did no better than predicting no change. No formation energy or thermal conductivity was compared.", "properties": {"Young's modulus": {"bar": "missed, with an error in a change of 31%, against a bar of 22% and 143% for predicting no change", "least_change_taken_as_resolved": "37%"}, "dielectric constant κ": {"bar": "missed, with an error in a change of 23%, against a bar of 15% and 40% for predicting no change", "least_change_taken_as_resolved": "27%"}, "mean bond length": {"bar": "missed, with an error in a change of 2.7% among films, against a bar of 2% and 22% for predicting no change", "least_change_taken_as_resolved": "4%"}, "mean coordination number": {"bar": "missed, with an error in a change of 13% (15% among films), against a bar of 10% and 69% for predicting no change", "least_change_taken_as_resolved": "17%"}}, "failed": {"refractive index": "an error in a change of 76%, against a bar of 3.5% and 18% for predicting no change"}}, "atoms_in_the_cell": {"B": 59, "C": 36, "H": 25}, "density_g_per_cm3": 2.395, "youngs_modulus_gpa": 285.304, "mean_coordination": 4.547, "mean_bond_length_angstrom": 1.658, "formation_energy_ev_per_atom": 0.324, "pressure_gpa": 14.108, "bulk_modulus_gpa": 207.693, "shear_modulus_gpa": 112.231, "electronic_dielectric_constant": 9.63, "hse06_gap_between_levels_at_gamma_ev": 1.306, "failures": [], "structure_from_the_learned_potential": {"cubic_cell_side_angstrom": 9.124, "positions_angstrom": {"B": [[5.718, 8.851, 9.034], [3.6, 0.236, 2.572], [0.156, 1.422, 6.844], [0.794, 1.47, 5.141], [7.346, 4.345, 7.214], [8.674, 3.003, 6.809], [0.651, 1.265, 2.416], [8.209, 0.3, 6.223], [0.993, 3.962, 0.604], [6.822, 8.485, 6.826], [5.829, 5.933, 3.604], [6.617, 5.869, 8.692], [8.516, 8.12, 7.439], [4.166, 5.739, 6.573], [4.883, 1.307, 6.699], [2.919, 1.69, 3.256], [2.162, 8.309, 7.635], [7.134, 6.814, 7.229], [8.256, 3.195, 3.449], [0.043, 2.205, 8.397], [0.501, 4.176, 3.21], [5.863, 7.518, 5.897], [6.863, 8.088, 2.362], [2.383, 2.024, 0.688], [4.765, 2.884, 0.182], [1.471, 7.779, 2.971], [6.184, 0.281, 1.457], [3.2, 9.091, 4.192], [8.21, 4.468, 2.162], [1.925, 3.953, 6.613], [7.494, 8.395, 3.928], [6.847, 3.219, 0.284], [1.906, 1.37, 6.538], [4.404, 0.219, 7.972], [5.361, 2.424, 2.559], [4.634, 4.719, 3.611], [2.184, 5.012, 2.888], [0.65, 8.714, 0.703], [8.519, 7.98, 2.724], [0.349, 3.181, 4.73], [4.867, 8.987, 3.733], [8.843, 5.382, 5.721], [3.141, 4.815, 5.564], [6.284, 7.315, 0.811], [5.954, 7.612, 3.909], [7.46, 1.52, 1.398], [4.436, 0.97, 5.073], [3.321, 0.426, 6.275], [7.952, 7.058, 9.01], [5.457, 2.894, 7.276], [3.728, 2.245, 7.77], [1.192, 8.87, 5.428], [5.698, 4.891, 1.733], [1.229, 6.161, 0.891], [6.119, 9.033, 5.027], [4.405, 0.343, 0.882], [6.721, 1.839, 7.946], [8.46, 1.542, 4.115], [7.827, 6.676, 1.873]], "C": [[3.221, 8.415, 1.166], [5.068, 0.867, 2.45], [7.428, 4.492, 8.752], [6.003, 0.457, 7.651], [4.97, 3.177, 3.86], [8.855, 6.118, 0.748], [3.161, 5.193, 4.09], [3.618, 8.253, 7.113], [4.075, 5.882, 0.027], [2.032, 6.478, 2.167], [7.009, 2.897, 6.693], [7.415, 5.572, 6.268], [4.515, 3.744, 8.065], [7.775, 2.017, 9.098], [1.592, 3.753, 2.116], [1.474, 2.744, 8.777], [3.862, 2.299, 4.369], [2.703, 5.254, 7.069], [2.253, 2.656, 7.417], [2.061, 8.449, 0.126], [0.608, 8.823, 2.239], [8.368, 1.881, 2.594], [8.633, 4.625, 0.62], [7.551, 0.526, 4.84], [2.002, 8.093, 4.395], [3.999, 5.072, 7.925], [5.737, 3.306, 1.368], [7.049, 5.464, 2.552], [3.809, 1.578, 0.127], [4.385, 7.232, 6.23], [5.451, 5.973, 0.611], [3.244, 7.239, 1.934], [0.424, 4.068, 6.09], [8.539, 8.509, 8.935], [0.834, 7.987, 6.735], [1.95, 2.244, 2.2]], "H": [[6.667, 5.43, 5.472], [3.44, 5.402, 0.76], [1.721, 5.311, 0.118], [2.248, 7.179, 4.909], [3.277, 2.831, 5.138], [4.145, 7.028, 2.486], [6.876, 2.626, 5.654], [5.765, 3.125, 4.596], [0.572, 5.315, 3.609], [4.489, 4.702, 5.862], [1.839, 7.317, 0.031], [3.315, 6.262, 4.093], [0.38, 0.938, 7.992], [8.52, 7.525, 3.971], [7.777, 0.09, 0.058], [0.229, 6.181, 5.024], [1.544, 2.468, 4.759], [3.696, 6.85, 8.884], [2.07, 6.11, 7.266], [4.475, 4.872, 2.284], [7.272, 3.558, 3.978], [0.933, 6.988, 6.322], [5.494, 7.688, 8.825], [7.228, 5.377, 3.681], [3.91, 7.329, 5.265]]}}, "structure_relaxed_by_dft": {"cubic_cell_side_angstrom": 9.124, "positions_angstrom": {"B": [[5.603, 8.874, 9.093], [3.643, 0.311, 2.67], [0.05, 1.368, 6.972], [0.709, 1.569, 5.345], [7.39, 4.225, 7.211], [8.673, 2.903, 6.599], [0.666, 1.284, 2.422], [8.406, 0.079, 6.254], [0.934, 3.951, 0.646], [6.856, 8.434, 6.767], [5.796, 5.984, 3.512], [6.569, 5.858, 8.723], [8.484, 7.984, 7.422], [4.33, 5.663, 6.527], [4.843, 1.241, 6.863], [2.946, 1.781, 3.33], [2.19, 8.409, 7.469], [7.112, 6.723, 7.238], [8.263, 3.207, 3.481], [9.097, 2.148, 8.531], [0.483, 4.221, 3.26], [5.903, 7.467, 5.816], [6.852, 8.083, 2.394], [2.376, 2.15, 0.795], [4.741, 3.025, 0.372], [1.59, 7.878, 2.84], [6.158, 0.273, 1.494], [3.249, 9.118, 4.264], [8.122, 4.436, 2.221], [1.794, 3.967, 6.854], [7.564, 8.323, 3.907], [6.981, 3.311, 0.446], [1.889, 1.326, 6.683], [4.53, 8.983, 7.822], [5.42, 2.475, 2.633], [4.639, 4.754, 3.532], [2.179, 5.065, 2.827], [0.696, 8.717, 0.585], [8.51, 8.078, 2.58], [0.345, 3.292, 4.784], [4.915, 9.067, 3.805], [8.71, 5.406, 5.75], [3.207, 4.956, 5.453], [6.146, 7.365, 0.827], [5.988, 7.619, 3.896], [7.455, 1.389, 1.468], [4.421, 1.001, 5.191], [3.372, 0.376, 6.429], [8.032, 7.02, 8.961], [5.441, 2.824, 7.177], [3.711, 2.399, 7.939], [1.117, 9.001, 5.292], [5.637, 4.942, 1.815], [1.222, 6.095, 0.888], [6.125, 9.026, 5.076], [4.356, 0.506, 0.925], [6.979, 1.589, 7.89], [8.481, 1.399, 4.133], [7.729, 6.736, 1.718]], "C": [[3.205, 8.485, 1.101], [5.069, 0.944, 2.508], [7.404, 4.512, 8.725], [6.073, 0.345, 7.67], [4.98, 3.218, 3.923], [8.869, 6.09, 0.74], [3.159, 5.186, 4.002], [3.651, 8.049, 6.982], [4.036, 5.829, 9.116], [2.068, 6.497, 2.074], [6.998, 2.734, 6.723], [7.267, 5.425, 6.238], [4.64, 3.707, 8.082], [7.735, 2.018, 0.073], [1.563, 3.789, 2.145], [1.388, 2.692, 8.835], [3.864, 2.367, 4.495], [2.744, 5.19, 6.921], [2.243, 2.649, 7.471], [2.104, 8.492, 0.005], [0.639, 8.858, 2.119], [8.374, 1.847, 2.666], [8.582, 4.596, 0.656], [7.622, 0.382, 4.914], [1.979, 8.196, 4.313], [4.17, 5.055, 7.873], [5.811, 3.369, 1.445], [7.081, 5.536, 2.547], [3.798, 1.832, 0.316], [4.402, 7.129, 6.053], [5.375, 6.0, 0.67], [3.231, 7.353, 1.925], [0.376, 4.146, 6.216], [8.573, 8.463, 8.898], [0.772, 8.042, 6.59], [1.932, 2.282, 2.324]], "H": [[6.46, 5.3, 5.518], [3.396, 5.25, 0.656], [1.67, 5.205, 0.092], [2.186, 7.277, 4.848], [3.283, 2.931, 5.257], [4.071, 7.213, 2.591], [6.886, 2.35, 5.704], [5.782, 3.229, 4.656], [0.556, 5.378, 3.6], [4.6, 4.716, 5.733], [1.86, 7.378, 9.084], [3.248, 6.269, 4.107], [1.001, 0.861, 7.625], [8.604, 7.506, 3.812], [7.778, 9.105, 0.075], [0.057, 6.208, 5.021], [1.45, 2.609, 4.823], [3.558, 6.765, 8.881], [2.203, 6.126, 7.079], [4.384, 4.764, 2.262], [7.263, 3.587, 3.982], [0.851, 7.076, 6.114], [5.28, 7.712, 8.942], [7.258, 5.599, 3.673], [3.985, 7.224, 5.063]]}}, "run_times": ["melt and quenches on learned NEPs in LAMMPS, and an anneal on PET-MAD-S 1.6, 6 runs (117 to 120 atoms): 6,226 to 6,952 s each on 4 vCPUs (AMD EPYC).", "r²SCAN+rVV10 relaxation in VASP, 6 runs (117 to 120 atoms): 652 to 1,940 s each on 16 vCPUs (AMD EPYC, Intel Xeon).", "r²SCAN response to a field in VASP, 4 runs (117 to 120 atoms): 352 to 1,550 s each on 16 vCPUs (AMD EPYC, Intel Xeon).", "r²SCAN+rVV10 force constants in VASP, 3 runs (117 to 120 atoms): 474 to 919 s each on 16 vCPUs (AMD EPYC).", "r²SCAN+rVV10 elastic constants in VASP, 5 runs (117 to 120 atoms): 622 to 1,699 s each on 16 vCPUs (AMD EPYC, Intel Xeon).", "HSE06 levels in VASP, 4 runs (117 to 120 atoms): 48 to 67 s each on 16 vCPUs (AMD EPYC, Intel Xeon).", "r²SCAN optical spectrum in VASP, 4 runs (117 to 120 atoms): 128 to 317 s each on 16 vCPUs (AMD EPYC).", "r²SCAN+rVV10 force constants in VASP, with no result: 532 s on 16 vCPUs (AMD EPYC).", "r²SCAN+rVV10 elastic constants in VASP, with no result: 486 s on 16 vCPUs (AMD EPYC)."]}